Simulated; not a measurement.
{"formula": "CsHo2Ag3Te5", "space_group": "Cmcm", "property": "lattice thermal conductivity", "of": {"temperature_K": 300}, "method": {"name": "the phonons' Boltzmann equation with three-phonon, four-phonon and isotope scattering, and wave-like tunnelling between branches, on forces from r²SCAN+rVV10", "program": "Our DFT code, phono3py 4.13 and FourPhonon 1.3, with our own scripts for the force constants", "known_error": "In our test of r²SCAN near 300 K on 7 crystals with such strongly damped phonons, it was typically a factor of 1.4 from the measured value, and mostly too low."}, "notes": ["The conductivity is a mean over directions, for the perfect lattice as it is at 0 K, whether or not that survives to this temperature.", "The force constants were fitted to the forces in 64 randomly displaced supercells, with Born charges found by perturbation theory in our DFT code with r²SCAN.", "The strongest bonds set the cubic forces' share, which says little of a loosely held atom.", "The carriers' medians are weighted by the heat that each mode carries, and that of the free path needn't be the product of the other two. These medians follow whichever modes still carry the heat, so more scattering can raise them.", "Branches are counted from the lowest at each wavevector.", "The phonons' mesh has 270 wavevectors, and a listed mode's share of the heat is that of all its equivalent wavevectors together. The modes nearest Γ also stand for the longer waves that the mesh misses, so their shares, and those of the lowest frequencies, depend on the mesh.", "Tunnelling between branches is in the conductivity, and is left out of the shares of the heat and of the medians.", "The 4f levels of Ho, which scatter phonons and hold heat in a real crystal, are left out.", "An element's sites are numbered in the order in which the structure lists them.", "Wavevectors q are in the reciprocal axes of the conventional cell.", "Our tests of these vibrations against measurement had no crystal with a partly filled 4f shell in the core.", "The values leave out spin–orbit coupling.", "The remaining notes are on the crystal's structure and ground state.", "Ho is calculated as trivalent, with its 4f electrons held in the core, so their moment and levels are left out. Its PAW file is pslibrary's, regenerated with an added f projector that was set by agreement with VASP.", "r²SCAN+rVV10 puts Cu's and Ag's filled d levels too high, so such a compound's gap is typically 0.6 to 1.1 eV too narrow, and can close.", "With spin–orbit coupling a gap in r²SCAN+rVV10 is usually too narrow, so it needn't be nearer the real one than the gap without.", "The ground state's values with spin–orbit coupling are our DFT code's without it, plus the changes that VASP finds in r²SCAN, since our DFT code can't add it with our PAW files that hold 4f electrons in the core."], "caution": "Some of these results are doubtful; see the notes after them.", "structure": {"cell": {"a": 4.509, "b": 16.222, "c": 18.434}, "sites": [["Cs", "4c", 0, 0.0563, 0.25], ["Ag", "4c", 0, 0.3405, 0.25], ["Ag", "8f", 0, 0.4186, 0.5345], ["Ho", "8f", 0, 0.193, 0.5945], ["Te", "4c", 0, 0.7429, 0.25], ["Te", "8f", 0, 0.177, 0.0711], ["Te", "8f", 0, 0.4345, 0.119]], "relaxed_in": "r²SCAN+rVV10", "starting_structure": "a measured one from the Crystallography Open Database"}, "values": {"conductivity_W_per_m_K": 0.73, "conductivity_by_axis_W_per_m_K": {"a": 0.94, "b": 0.56, "c": 0.69}, "isotopically_pure_conductivity_W_per_m_K": 0.73, "conductivity_in_100_nm_grains_W_per_m_K": 0.57, "conductivity_by_axis_within_one_100_nm_grain_W_per_m_K": {"a": 0.73, "b": 0.43, "c": 0.55}, "frequency_below_which_heat_is_carried_in_100_nm_grains_cm-1": {"50%": 24, "90%": 63}, "percent_of_heat_by_the_lowest_three_branches_in_100_nm_grains": 51, "lattice_thermal_diffusivity_mm2_per_s": 0.55, "isochoric_heat_capacity_MJ_per_m3_K": 1.33, "heat_carriers": {"median_free_path_nm": 29, "median_speed_km_per_s": 1.4, "median_lifetime_ps": 16, "percent_of_heat_capacity_that_carries_half_the_heat": 0.42}, "frequency_below_which_heat_is_carried_cm-1": {"50%": 21, "90%": 56}, "percent_of_heat_by_frequency_cm-1": {"0 to 10": 10, "10 to 20": 38, "20 to 30": 25, "30 to 40": 10, "40 to 50": 5, "50 to 60": 4, "60 to 70": 4, "over 70": 5}, "percent_of_heat_by_branch": {"1": 26, "2": 19, "3": 16, "4": 6, "5": 11, "6": 1, "7 to 66": 21}, "modes_that_carry_the_most_heat": [{"branch": 3, "at": "q = (1/15, 0, 0)", "equivalent_wavevectors": 2, "frequency_cm-1": 16, "speed_km_per_s": 3.1, "lifetime_ps": 45, "percent_of_heat": 4.9}, {"branch": 1, "at": "q = (1/15, 1/3, 0)", "equivalent_wavevectors": 4, "frequency_cm-1": 12, "speed_km_per_s": 1.4, "lifetime_ps": 82, "percent_of_heat": 4.5}, {"branch": 2, "at": "q = (1/15, 0, 0)", "equivalent_wavevectors": 2, "frequency_cm-1": 8, "speed_km_per_s": 1.6, "lifetime_ps": 150, "percent_of_heat": 4.4}, {"branch": 5, "at": "q = (1/15, 0, 1/3)", "equivalent_wavevectors": 4, "frequency_cm-1": 23, "speed_km_per_s": 2.7, "lifetime_ps": 22, "percent_of_heat": 4.1}, {"branch": 1, "at": "q = (0, 0, 1/3)", "equivalent_wavevectors": 2, "frequency_cm-1": 9, "speed_km_per_s": 1.5, "lifetime_ps": 99, "percent_of_heat": 3.7}, {"branch": 1, "at": "q = (1/15, 1/3, 1/3)", "equivalent_wavevectors": 8, "frequency_cm-1": 15, "speed_km_per_s": 1.3, "lifetime_ps": 41, "percent_of_heat": 3.5}, {"branch": 3, "at": "q = (0, 1/3, 0)", "equivalent_wavevectors": 2, "frequency_cm-1": 19, "speed_km_per_s": 2.7, "lifetime_ps": 22, "percent_of_heat": 3.0}, {"branch": 3, "at": "q = (1/15, 1/3, 0)", "equivalent_wavevectors": 4, "frequency_cm-1": 24, "speed_km_per_s": 2.5, "lifetime_ps": 13, "percent_of_heat": 2.1}], "heat_capacity_weighted_anharmonic_linewidth_percent_of_frequency": 5.5, "cubic_forces_at_classical_thermal_displacements_percent_of_harmonic": 24, "four_phonon_percent_of_heat_carrying_phonons_scattering": 14, "tunnelling_percent_of_conductivity": 24}, "ground_state": {"method": "r²SCAN+rVV10", "program": "our DFT code", "energy_above_hull_meV_per_atom": 0, "magnetic_order_without_4f_moments": "none"}, "notes_on_the_results": {"notes": ["The conductivity would be 13% higher without four-phonon scattering, and unchanged in the relaxation-time approximation.", "Our own correction for the longest sound waves, which phono3py's mesh samples poorly, gives 14% of the conductivity.", "The grains' walls are taken to scatter every phonon. The conductivity in grains includes 0.18 W/(m K) of tunnelling, which was calculated again with the walls' scattering added to the modes' widths. The values by axis within one grain include tunnelling.", "Tunnelling isn't calculated again for the mean values without four-phonon scattering and with one isotope of each element, but is held at 0.18 W/(m K).", "By the fitted force constants, the lowest optical mode at Γ is 24 cm⁻¹, moving the atoms mostly along a, with 45% of its kinetic energy on Te (24% on Te2 and 21% on Te3), 32% on Ho and 23% on Ag (23% on Ag2); and the lowest mode of the waves that double the cell, at q = (0, 0, 1/2), is 14 cm⁻¹, moving the atoms mostly along a, with 44% of its kinetic energy on Te (18% on Te3 and 18% on Te2), 24% on Ho and 23% on Ag (16% on Ag2). Under 40 cm⁻¹ the fit can be off by tens of cm⁻¹, and can hide a weak instability. A mode can be low because its atoms are heavy, so these shares needn't show which atom is held most loosely.", "At 300 K its phonons are strongly damped. Heat then also shifts their frequencies, which is left out, and can change the value by a third or more.", "A separate calculation of its harmonic spectrum, by frozen waves, found no imaginary mode at its own wavevectors.", "The remaining notes are on the crystal's structure and ground state.", "The ground state's band edges weren't searched for again with spin–orbit coupling, so its gap with that may be too wide."]}, "run_times": {"this_property": ["Drawing of randomly displaced supercells: 2 s on 4 vCPUs (Intel Xeon).", "Our DFT code, r²SCAN+rVV10 single point, 68 runs: from 16 s (88 atoms, 2 k-points) to 10 min (110 atoms, 12 k-points) on 16 vCPUs, summing to 73 min.", "Our DFT code, r²SCAN DFPT permittivity and Born charges with their ground state (22 atoms, 40 k-points, 144-point k-mesh for the field's response in a reduced basis): 30 min on 16 vCPUs (Intel Xeon).", "phono3py and FourPhonon, phonon Boltzmann transport with three-phonon scattering and randomly sampled four-phonon processes, after a fit of force constants to given forces (22 atoms, 270 three-phonon q-points): 5.2 min on 16 vCPUs (AMD EPYC).", "Together these used 29 vCPU-hours."]}}